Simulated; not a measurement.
{"formula": "LaPd4Pt2", "space_group": "I4/mmm", "property": "surface energy and work function", "of": {"face": "(1 1 0)", "terminations": ["Pd, with 2 Pt at 0.43 Å beneath it as cut", "LaPd2, with Pd at 1.96 Å beneath it as cut"]}, "method": {"name": "r²SCAN on a slab", "program": "dft", "known_error": "In our r²SCAN tests, work functions were 0.2 eV too low on average and up to 0.7 (37 faces of 16 crystals), and five elements' mean surface energies within 21% of measurement; compounds' are untested."}, "notes": ["The surface stress is rough: in our test on one face of a metal, it went from 0.8 to 1.9 N/m with the mesh and the thickness.", "The slab's two sides differ, so its energy and stress are their means, and any pair of numbers is in the order of the terminations.", "The slab is bare and stoichiometric. A learned potential (PET-OMat) chose its cut and starting positions, from which r²SCAN relaxed it, with its middle held. A reconstruction may have been missed, and no other thickness was tried.", "The values leave out spin–orbit coupling."], "values": {"mean_surface_energy_J_per_m2": 1.44, "work_function_eV": [5.38, 3.62], "mean_tensile_surface_stress_averaged_over_directions_N_per_m": 2.2, "outer_atoms_move_out_from_slab_middle_A": [{"Pd": -0.1}, {"La": -0.01, "Pd": -0.03}]}, "structure": {"cell": {"a": 6.76, "c": 5.364}, "sites": [["La", "2a", 0, 0, 0], ["Pd", "8h", 0.2953, 0.2953, 0], ["Pt", "4d", 0, 0.5, 0.25]], "relaxed_in": "r²SCAN", "starting_structure": "a calculated one from the Alexandria database", "slab": {"atoms": 21, "thickness_A": 14.3, "surface_cell": {"a": 5.36, "b": 5.48, "gamma": 60.7}}}, "ground_state": {"method": "r²SCAN", "program": "dft", "energy_above_hull_meV_per_atom": 28, "magnetic_order": "none"}, "notes_on_the_results": {"notes": ["The cut breaks 15.6 Pd–Pt (2.77 Å), 11.7 La–Pd (2.82 to 3.32 Å) and 7.8 Pd–Pd (2.77 Å) bonds per nm², for the two new faces together."]}, "run_times": {"this_property": ["The learned potential PET-OMat, first guess at the structure, which DFT may not use (7 atoms): 14 s on 4 vCPUs (AMD EPYC).", "The learned potential PET-OMat, screening and relaxations of candidate slabs, 3 runs (at most 112 atoms): from 51 s (1 face) to 4.2 min (12 faces) on 16 vCPUs, summing to 6.0 min.", "r²SCAN relaxation in a fixed cell, 4 runs (cell with vacuum): from 15 s (21 atoms, 49 k-points, 4 steps) to 95 s (28 atoms, 49 k-points, 4 steps) on 16 vCPUs, summing to 3.9 min.", "r²SCAN single point, 5 runs: from 21 s (21 atoms, 121 k-points, cell with vacuum) to 57 s (56 atoms, 56 k-points, cell with vacuum) on 16 vCPUs (AMD EPYC), summing to 2.5 min.", "r²SCAN single point, 3 runs (7 atoms): from 28 s (1,600 k-points) to 51 s (1,760 k-points) on 4 vCPUs (AMD EPYC), summing to 1.8 min.", "Together these used 3.4 vCPU-hours.", "These runs were for 4 cuts of its faces together."]}}